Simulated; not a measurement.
{"formula": "CsAsOF4", "space_group": "P2_1/c", "property": "Bader charges", "method": {"name": "r²SCAN, with Bader's analysis of the density", "program": "our DFT code", "known_error": "In our tests on over 100 crystals, our DFT code's and VASP's mean charges of an element differed by 0.01 e in the median, and by about 0.3 e at most, in perchlorates, where our DFT code's match a calculation with all the electrons."}, "notes": ["A Bader charge is not an oxidation state: in a salt it's usually smaller, and in an alloy it also counts how the atoms share the space.", "Our own script averages the atoms' charges, and gives any maximum of the density on a bond between two like atoms of a non-metal or metalloid to those atoms.", "The remaining notes are on the crystal's structure and ground state.", "The gap of a halide in r²SCAN is typically 25 to 35% too narrow, by our tests."], "values": {"mean_charges_e": {"Cs": 0.96, "As": 3.1, "O": -1.17, "F": -0.72}, "mean_basin_volumes_Å3": {"Cs": 35.4, "As": 5.4, "O": 14.8, "F": 15.5}}, "structure": {"cell": {"a": 5.179, "b": 6.489, "c": 14.145, "beta": 96.16}, "sites": [["Cs", "4e", 0.0984, 0.1216, 0.1558], ["As", "4e", 0.4662, 0.609, 0.0779], ["O", "4e", 0.2968, 0.0869, 0.5053], ["F", "4e", 0.2238, 0.6168, 0.1563], ["F", "4e", 0.3009, 0.685, 0.5159], ["F", "4e", 0.3543, 0.2022, 0.854], ["F", "4e", 0.376, 0.5764, 0.8426]], "relaxed_in": "r²SCAN", "starting_structure": "a calculated one from the Materials Project"}, "ground_state": {"method": "r²SCAN", "program": "our DFT code", "energy_above_hull_meV_per_atom": 0, "magnetic_order": "none"}, "run_times": {"this_property": ["Our DFT code, r²SCAN single point with Bader charges (28 atoms, 80 k-points): 15 s on 16 vCPUs (AMD EPYC)."]}}